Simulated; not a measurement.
{"formula": "YAuSnSeS2", "space_group": "Cmcm", "property": "Mössbauer parameters", "of": {"nucleus": "119Sn"}, "method": {"name": "r²SCAN+rVV10", "program": "dft", "known_error": "In our tests its isomer shifts missed 27 measured ones by 0.12 mm/s on average, and its splittings were typically a quarter off, and too large for tin(II)."}, "notes": ["The parameters are for atoms at rest. Velocities are for the γ ray of 23.87 keV. The splitting has the sign of eQVzz, for the excited level's tabulated quadrupole moment Q of −132 mb (Stone, IAEA, INDC(NDS)-0833, 2021).", "The isomer shift is against CaSnO₃ or SnO₂, from the density at the nucleus by a straight line that is fitted to the measured shifts of 27 sites. How well it ranks similar crystals hasn't been tested.", "Spin–orbit coupling is left out, which can move the gradients at and beside Au and Sn. In our tests it moved some heavy elements' by next to nothing, and Bi's in Bi₂Se₃ by over half."], "caution": "The crystal's structure or ground state is in some doubt; see the notes after the results.", "values": {"sites": {"Sn": {"isomer_shift_mm_per_s": 3.45, "quadrupole_splitting_mm_per_s": -1.68, "Vzz_1e21_V_per_m2": 20.2, "asymmetry": 0.19, "Vzz_axis": "along c"}}}, "structure": {"cell": {"a": 4.072, "b": 14.024, "c": 10.43}, "sites": [["Y", "4a", 0, 0, 0], ["Au", "4c", 0, 0.3531, 0.25], ["Sn", "4c", 0, 0.7028, 0.25], ["Se", "4c", 0, 0.0676, 0.25], ["S", "8f", 0, 0.3684, 0.0257]], "relaxed_in": "r²SCAN+rVV10", "starting_structure": "a calculated one from the Open Quantum Materials Database"}, "ground_state": {"method": "r²SCAN+rVV10", "program": "dft", "energy_above_hull_meV_per_atom": 112, "magnetic_order": "none"}, "notes_on_the_results": {"notes": ["By Löwdin's projections, Sn's valence shell holds 1.85 s and 1.74 p electrons, of which the p orbital along the axis of Vzz holds 0.44 electrons, and the two across it 0.65 each on average. These counts move charge from anions to cations, so they compare only between sites with like neighbours, and to about 0.03 electron. In our tests such counts followed large changes of a gradient, but not always those of about 10%. In a few test crystals an s electron was worth about +3.6 mm/s of shift, and a p electron −0.4.", "The remaining notes are on the crystal's structure and ground state.", "At its size, the gap in r²SCAN+rVV10 is typically 20 to 40% too narrow, by our tests, and can be under half the real one."]}, "run_times": {"this_property": ["r²SCAN+rVV10 single point with electric field gradients (12 atoms, 144 k-points): 22 s on 4 vCPUs (AMD EPYC).", "r²SCAN+rVV10 single point (12 atoms, 144 k-points): 40 s on 4 vCPUs (AMD EPYC).", "Together these used 4.1 vCPU-minutes."]}}